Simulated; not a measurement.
{"formula": "Ba2Bi2O5", "space_group": "P2_1/c", "property": "lattice thermal conductivity", "of": {"temperature_K": 600}, "method": {"name": "the phonons' Boltzmann equation with three-phonon, four-phonon and isotope scattering, and wave-like tunnelling between branches, on forces from r²SCAN", "program": "The DFT code, phono3py 4.13 and FourPhonon 1.3, with our own scripts for the force constants", "known_error": "In our tests near 300 K, some in PBEsol, crystals that were too anharmonic for this method or had imaginary modes came out at 0.3 to 4 times the measured value."}, "notes": ["The crystal is taken as perfectly ordered, and any mixing of its elements on one kind of site, as in a solid solution, would usually lower the conductivity, and greatly if their masses differ widely.", "Wavevectors q are in the reciprocal axes of the conventional cell.", "The vibrations are calculated without spin–orbit coupling, which can shift them with such heavy atoms.", "The remaining notes are on the crystal's structure and ground state.", "With spin–orbit coupling a gap in r²SCAN is usually too narrow, so it needn't be nearer the real one than the gap without."], "caution": "Some of these results are doubtful; see the notes after them.", "values": {"conductivity_W_per_m_K": null}, "structure": {"cell": {"a": 7.415, "b": 7.545, "c": 6.166, "beta": 100.36}, "sites": [["Ba", "4e", 0.3662, 0.0758, 0.2245], ["Bi", "4e", 0.1295, 0.6199, 0.2298], ["O", "2a", 0, 0, 0], ["O", "4e", 0.3091, 0.7316, 0.961], ["O", "4e", 0.3139, 0.0875, 0.7569]], "relaxed_in": "r²SCAN", "starting_structure": "a calculated one from the Materials Project"}, "ground_state": {"method": "r²SCAN", "program": "dft", "energy_above_hull_meV_per_atom": 0, "magnetic_order": "none"}, "notes_on_the_results": {"notes": ["The conductivity isn't settled, since at 600 K the calculated widths of its phonons are on average 14.9% of their frequencies, and we trust this perturbation theory only up to 8%. The fitted force constants give no imaginary phonon.", "The solution itself came to 0.92 W/(m K), as a mean over directions. That and the figures below may be far off, and count as no values. In our tests, crystals that were too anharmonic mostly came out at 0.4 to 0.9 times their measured conductivities, but CuI at 4 times. The force constants were fitted to the forces in 78 randomly displaced supercells, with Born charges found by perturbation theory with r²SCAN.", "By direction, the solution came to 0.96 W/(m K) along a, 0.89 along b and 0.99 along c, and its principal values are 0.68, 0.89 and 1.18. The lowest lies 38° from the normal to b and c.", "The heat capacity is 2.12 MJ/(m³ K). In displacements as large as classical thermal motion's, the cubic forces are 26% of the harmonic ones. The strongest bonds set that figure, which says little of a loosely held atom. Over all the modes, most of which carry little heat, the phonons' widths are on average 14.9% of their frequencies. Four-phonon collisions make 25% of the scattering of those that carry the heat.", "Half of the heat is carried by phonons below 38 cm⁻¹, and nine tenths below 315, in a spectrum that reaches 622. Half is carried by free paths of over 2.1 nm, in modes that hold 1.7% of the heat capacity. Half is carried by phonons that are faster than 1.8 km/s, and half by those that live longer than 1.4 ps. These medians follow whichever modes still carry the heat, so more scattering can raise them.", "By frequency, in steps of 50 cm⁻¹ from zero, the shares of the heat are 59, 17, 5, 2, 2, 4, 5, 1 and 1%, with 5% above 450. By branch, counted from the lowest at each wavevector, the first 6 carry 17, 22, 19, 4, 2 and 2%, and the other 48 together 35%.", "These are the 8 modes with the largest shares of the heat on this mesh of 441 wavevectors, each with its number of equivalent wavevectors, its frequency, speed and lifetime, and their joint share: branch 3 at q = (0, 1/7, 0), ×2, 26 cm⁻¹, 3.8 km/s, 9.8 ps, 3.8%; branch 3 at q = (0, 0, 1/9), ×2, 18 cm⁻¹, 2.9 km/s, 11 ps, 2.2%; branch 3 at q = (1/7, 1/7, 0), ×4, 32 cm⁻¹, 3.4 km/s, 4.0 ps, 2.1%; branch 3 at q = (1/7, 0, 0), ×2, 22 cm⁻¹, 3.4 km/s, 5.9 ps, 1.8%; branch 1 at q = (1/7, 0, 0), ×2, 11 cm⁻¹, 1.8 km/s, 21 ps, 1.8%; branch 3 at q = (0, 1/7, 1/9), ×4, 32 cm⁻¹, 3.3 km/s, 3.5 ps, 1.7%; branch 2 at q = (0, 1/7, 1/9), ×4, 17 cm⁻¹, 1.8 km/s, 11 ps, 1.6%; branch 2 at q = (0, 0, 1/9), ×2, 13 cm⁻¹, 2.0 km/s, 16 ps, 1.6%. The modes nearest Γ also stand for the longer waves that the mesh misses, so their shares, and those of the lowest frequencies, depend on the mesh. The four-phonon rates are sampled at random, so the lifetime and share of a mode that is scattered mostly that way can be far off.", "It would be 15% higher without four-phonon scattering, the same with one isotope of each element, and the same by relaxation times. Tunnelling between modes gives 58% of it, or 0.53 W/(m K), which is left out of the shares of the heat above. Tunnelling isn't calculated again for any figure in grains, with one isotope or without four-phonon scattering. Our own correction for the longest sound waves, which phono3py's mesh samples poorly, gives 5% of the conductivity. In grains of 100 nm, whose walls scatter every phonon, it is 0.89 W/(m K), or 97% as much.", "At 600 K its phonons are strongly damped. Heat then also shifts their frequencies, which is left out, and can change the value by a third or more.", "A separate calculation of its harmonic spectrum, by frozen waves, found no imaginary mode at its own wavevectors.", "The remaining notes are on the crystal's structure and ground state.", "Without spin–orbit coupling, a wide gap in r²SCAN of an oxide of Bi is typically within about 10% of the measured edge of absorption."]}, "run_times": {"this_property": ["Drawing of randomly displaced supercells: 2 s on 4 vCPUs (AMD EPYC).", "r²SCAN single point, 68 runs: from 11 s (90 atoms, 2 k-points) to 50 s (90 atoms, 4 k-points) on 16 vCPUs, summing to 27 min.", "r²SCAN single point, 14 runs: from 22 s to 31 s (both of those: 54 atoms, 4 k-points) on 4 vCPUs (AMD EPYC), summing to 6.1 min.", "r²SCAN DFPT permittivity and Born charges with their ground state (18 atoms, 48 k-points, 288-point k-mesh for the field's response in a reduced basis): 81 s on one H100 GPU.", "phono3py and FourPhonon, phonon Boltzmann transport with three-phonon scattering and randomly sampled four-phonon processes, after a fit of force constants to given forces (18 atoms, 441 three-phonon q-points): 7.5 min on 16 vCPUs (AMD EPYC).", "Together these used 9.6 vCPU-hours and 81 s of an H100."]}}